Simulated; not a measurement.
{"formula": "Cs2VTe3", "space_group": "Cmcm", "property": "relaxed structure and formation energy", "method": {"name": "r²SCAN+rVV10", "program": "dft"}, "notes": ["A learned potential took the relaxation's first steps, and DFT finished it. No distortion of lower symmetry was looked for, except any that an order of spins or orbitals brings, so the crystal may be unstable against one.", "The values with spin–orbit coupling rest on a further run, with no atom moved and the spins started along c. All the others leave it out.", "The hull is built from a list of measured and predicted phases of these elements, in the same method. Most of those were relaxed by a learned potential and then loosely by DFT, which in a few left the potential's cell as it was.", "In our tests the cohesive energies of 22 transition metals missed by 0.4 eV per atom on average, and a compound carries its elements' errors in proportion.", "A label such as Te1 counts that element's sites, in the structure's order.", "The formation energy is relative to bcc Cs, bcc V and trigonal Te.", "Our list of phases has no other structure of this formula, so none was compared.", "Its gap is called direct or indirect in the zone of the magnetic cell, which is twice as large as the crystal's primitive cell and folds its bands.", "Without a U, the gap in r²SCAN+rVV10 of a compound with moments on an open d shell can be several times too narrow.", "r²SCAN+rVV10 can choose the wrong magnetic order, or give one to a crystal that really has none."], "caution": "Some of these results are doubtful; see the notes after them.", "structure": {"cell": {"a": 13.196, "b": 10.11, "c": 7.327}, "sites": [["Cs", "8g", 0.1526, 0.1709, 0.25], ["V", "4c", 0, 0.5862, 0.25], ["Te", "4c", 0, 0.8361, 0.25], ["Te", "8e", 0.3664, 0, 0]], "relaxed_in": "r²SCAN+rVV10", "before_relaxation": {"source": "a calculated one from the Open Quantum Materials Database", "space_group": "Cmcm", "cell": {"a": 13.731, "b": 10.187, "c": 7.367}, "sites": [["Cs", "8g", 0.1554, 0.1683, 0.25], ["V", "4c", 0, 0.5873, 0.25], ["Te", "4c", 0, 0.8359, 0.25], ["Te", "8e", 0.3717, 0, 0]]}}, "values": {"formation_energy_eV_per_atom": -0.94, "energy_above_hull_meV_per_atom": 14, "cohesive_energy_eV_per_atom": 3.27, "band_gap_eV": 0.4, "gap_is_direct": true, "least_direct_gap_eV": 0.4, "density_g_per_cm3": 4.75, "volume_Å3_per_atom": 40.73, "magnetic_order": "antiferromagnetic", "kind_of_order_is_decided_in_this_method": false, "net_moment_μB_per_formula_unit": 0.0, "formation_energy_with_spin_orbit_eV_per_atom": -0.937, "band_gap_with_spin_orbit_eV": 0.39, "dimensions_of_bonding": 3, "is_polar": false, "nearest_neighbours_Å": {"V–Te": 2.53, "Cs–Te": 3.78}, "neighbours": {"Cs": "7 Te at 3.78 to 4.18 Å and 1 Cs at 4.03 Å [1 more Te at 4.88 Å]", "V": "5 Te (1 at 2.53 and 4 at 2.69 Å) [VTe₅ square pyramid]", "Te1": "1 V at 2.53 Å and 6 Cs (2 at 3.94 and 4 at 4.18 Å)", "Te2": "2 V at 2.69 Å (98° apart) and 4 Cs (2 at 3.78 and 2 at 3.81 Å)"}, "lowest_mixture_of_other_formulas": [{"formula": "Cs3VTe4", "space_group": "Pnma", "share_of_atoms": 0.889, "formation_energy_eV_per_atom": -0.994, "structure_is_from": "Alexandria"}, {"formula": "VTe", "space_group": "P6_3/mmc", "share_of_atoms": 0.111, "formation_energy_eV_per_atom": -0.633, "structure_is_from": "the Materials Project"}], "energy_above_that_mixture_meV_per_atom": 14}, "notes_on_the_results": {"notes": ["Through its 5 Te, V shares edges with 2 V. That count leaves out Cs.", "The relaxed crystal is itself among the listed phases, one from OQMD.", "The magnetic order is undecided, since the lowest states are too close to rank with confidence.", "The gap depends on the order: in r²SCAN+rVV10 and on the same k-points, another state, with a net moment of 1.0 μB per formula unit, has a gap that is 0.05 eV narrower.", "Spin–orbit coupling changes the gap by at most a third, and on average narrows the direct gaps by under a third of the least one, so the bands are taken not to be inverted by it. Its band edges weren't searched for again with spin–orbit coupling, so its gap with that may be too wide."], "on_the_method": {"known_error": "On compounds with a large volume per atom in our tests, it missed measured formation enthalpies by 0.06 eV per atom and volumes by 1.7% on average. Its competing phases and elements may have used any of our builds. Put on one zero, their energies agreed within 0.13 meV per atom in nine of ten, but about one magnetic run in fifty ended in another state."}}, "run_times": {"relaxation_and_ground_state": ["The learned potential PET-OMat, first guess at the structure, which DFT may not use (12 atoms): 9 s on 4 vCPUs (AMD EPYC).", "r²SCAN+rVV10 single point, 5 runs (12 atoms): from 15 s (36 k-points, light settings) to 37 s (48 k-points, spin-polarised, light settings) on 4 vCPUs (Intel Xeon), summing to 2.5 min.", "r²SCAN+rVV10 single point, 9 runs (spin-polarised): from 10 s (12 atoms, 64 k-points, light settings) to 46 s (48 atoms, 16 k-points, light settings) on 16 vCPUs, summing to 3.6 min.", "r²SCAN+rVV10 relaxation, 4 runs (spin-polarised): from 24 s (12 atoms, 105 k-points, 2 steps) to 58 s (24 atoms, 48 k-points, 2 steps) on 16 vCPUs (Intel Xeon), summing to 2.5 min.", "r²SCAN+rVV10 single point with band energies, 3 runs (24 atoms, spin-polarised): from 69 s (12 k-points, bands at 14 k-points) to 1.7 min (48 k-points, bands at 72 k-points) on 16 vCPUs, summing to 4.0 min.", "r²SCAN+rVV10+SOC single point with band energies (24 atoms, 12 k-points, bands at 14 k-points): 1.8 min on 16 vCPUs (AMD EPYC).", "Together these used 3.3 vCPU-hours."]}}